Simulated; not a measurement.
{"formula": "Pt9Al2Sb", "space_group": "P4/mmm", "property": "electric field gradients and quadrupole couplings", "method": {"name": "r²SCAN", "program": "dft", "known_error": "These runs use's own PAW data, which differ from the ground state's."}, "notes": ["The gradients are for atoms at rest. Vzz is the tensor's principal value of largest size. A coupling is the size of eQVzz/h, for the isotope's tabulated quadrupole moment Q (Stone, IAEA, INDC(NDS)-0833, 2021). A site's number counts its element's sites in the structure's order.", "Spin–orbit coupling is left out, which can move the gradients at and beside Pt and Sb. In our tests it moved some heavy elements' by next to nothing, and Bi's in Bi₂Se₃ by over half."], "caution": "Some of these results are doubtful; see the notes after them.", "values": {"sites": {"Pt1": {"Vzz_1e21_V_per_m2": -22.7, "asymmetry": 0.0, "Vzz_axis": "along c"}, "Pt2": {"Vzz_1e21_V_per_m2": -11.3, "asymmetry": 0.13, "Vzz_axis": "at right angles to c"}, "Pt3": {"Vzz_1e21_V_per_m2": -10.4, "asymmetry": 0.0, "Vzz_axis": "along c"}, "Pt4": {"Vzz_1e21_V_per_m2": -15.9, "asymmetry": 0.05, "Vzz_axis": "at right angles to c"}, "Al": {"Vzz_1e21_V_per_m2": -0.2, "asymmetry": 0.0, "isotope": "27Al", "quadrupole_coupling_size_MHz": 0.714, "highest_NQR_line_MHz": 0.214}, "Sb": {"Vzz_1e21_V_per_m2": 5.91, "asymmetry": 0.0, "isotope": "121Sb", "quadrupole_coupling_size_MHz": 77.6, "highest_NQR_line_MHz": 23.3}}}, "structure": {"cell": {"a": 3.939, "c": 11.865}, "sites": [["Pt", "1a", 0, 0, 0], ["Pt", "2e", 0, 0.5, 0.5], ["Pt", "2g", 0, 0, 0.3379], ["Pt", "4i", 0, 0.5, 0.1774], ["Al", "2h", 0.5, 0.5, 0.3426], ["Sb", "1c", 0.5, 0.5, 0]], "relaxed_in": "r²SCAN", "starting_structure": "a calculated one from the Alexandria database"}, "ground_state": {"method": "r²SCAN", "program": "dft", "energy_above_hull_meV_per_atom": 28, "magnetic_order": "none"}, "notes_on_the_results": {"notes": ["By Löwdin's projections in the DFT code, Pt1's d orbitals hold 9.10 electrons, and dxy + dx²−y² − (dxz + dyz)/2 − dz² is −0.02, with z along the axis of Vzz; Pt2's d orbitals hold 8.98 electrons, and dxy + dx²−y² − (dxz + dyz)/2 − dz² is +0.06, with z along the axis of Vzz; Pt4's d orbitals hold 9.04 electrons, and dxy + dx²−y² − (dxz + dyz)/2 − dz² is +0.03, with z along the axis of Vzz. These counts move charge from anions to cations, so they compare only between sites with like neighbours, and to about 0.03 electron. A positive imbalance makes Vzz more positive, but uneven p orbitals, which aren't counted, often outweigh it.", "The gradient at Pt1, Pt2, Pt3 and Pt4 is what is left of large parts that cancel.", "At Al and Sb, a coarser mesh of k-points may change the gradient by up to a quarter, or by 0.04 × 10²¹ V/m² where it is small.", "We haven't compared a gradient at Pt1, Pt2, Pt3 and Pt4 with measurement, so the known error doesn't cover it."]}, "run_times": {"this_property": ["r²SCAN single point with electric field gradients (12 atoms, 1,014 k-points): 47 s on 4 vCPUs (Intel Xeon).", "r²SCAN single point with electric field gradients on a coarser k-mesh as a check (12 atoms, 486 k-points): 90 s on 4 vCPUs (Intel Xeon).", "r²SCAN single point (12 atoms, 486 k-points): 30 s on 4 vCPUs (AMD EPYC).", "Together these used 11 vCPU-minutes."]}}